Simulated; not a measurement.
{"formula": "Ti9O17", "space_group": "P-1", "property": "refractive index and optical absorption", "method": {"name": "r²SCAN+U by independent particles, moved to HSE06's gap, without excitons, local fields, phonons or spin–orbit coupling", "program": "dft", "known_error": "We have no test on magnets, and in our tests on 54 other crystals with direct gaps over 1.2 eV, it missed the refractive index measured below the gap by 3% on average."}, "notes": ["In a magnet one shift for all transitions is crude, and those within an ion's own shell, which colour many such crystals, are missing.", "HSE06 can hold up moments and open a false gap in a compound that is really a metal, as many with one d electron or a mixed valence are.", "The onsets share the error of HSE06's gap. In our tests on seven magnetic oxides of Ti or V, HSE06's gap was 0.9 to 2.2 eV wider than the measured one.", "Coordinates of k are in the reciprocal axes of the conventional cell.", "The remaining notes are on the crystal's structure and ground state.", "r²SCAN+U can choose the wrong magnetic order, or give one to a crystal that really has none.", "A U can give moments to a compound with one d electron that really has none, as it does the metal SrVO₃, and VO₂, whose ions really pair."], "structure": {"cell": {"a": 5.552, "b": 7.138, "c": 14.78, "alpha": 96.51, "beta": 90.69, "gamma": 108.36}, "sites": [["Ti", "1a", 0, 0, 0], ["Ti", "1c", 0, 0.5, 0], ["Ti", "2i", 0.1577, 0.3993, 0.775], ["Ti", "2i", 0.1651, 0.902, 0.7737], ["Ti", "2i", 0.252, 0.4092, 0.3386], ["Ti", "2i", 0.2609, 0.9103, 0.3436], ["Ti", "2i", 0.2964, 0.3107, 0.5418], ["Ti", "2i", 0.3032, 0.8103, 0.5451], ["Ti", "2i", 0.4193, 0.8026, 0.1174], ["Ti", "2i", 0.4274, 0.3, 0.1101], ["O", "2i", 0.0384, 0.8224, 0.4543], ["O", "2i", 0.0415, 0.1144, 0.7281], ["O", "2i", 0.0503, 0.6303, 0.1252], ["O", "2i", 0.0944, 0.7578, 0.6432], ["O", "2i", 0.1294, 0.2881, 0.0367], ["O", "2i", 0.1413, 0.6156, 0.3065], ["O", "2i", 0.1985, 0.263, 0.2241], ["O", "2i", 0.211, 0.0277, 0.8933], ["O", "2i", 0.2851, 0.686, 0.805], ["O", "2i", 0.2948, 0.0157, 0.0788], ["O", "2i", 0.2924, 0.5317, 0.4772], ["O", "2i", 0.3481, 0.1882, 0.4051], ["O", "2i", 0.351, 0.6624, 0.987], ["O", "2i", 0.384, 0.449, 0.658], ["O", "2i", 0.4664, 0.1132, 0.5694], ["O", "2i", 0.4576, 0.413, 0.8439], ["O", "2i", 0.4886, 0.9487, 0.2495]], "relaxed_in": "r²SCAN+U (U = 1.4 eV on Ti)", "starting_structure": "a measured one from the Crystallography Open Database"}, "values": {"refractive_index_at_long_wavelengths": 2.59, "electronic_permittivity": 6.7, "refractive_index_at_589_nm": 2.13, "refractive_index_at_589_nm_by_polarisation": {"at 56° from a": 1.76, "at 35° from c": 2.28, "at 22° from b": 2.35}, "birefringence_at_long_wavelengths": 0.463, "birefringence_at_589_nm": 0.595, "abbe_number": null, "onset_of_direct_absorption_at_1_per_μm_eV": 1.32, "onset_above_band_gap_eV": 0.03, "onset_of_direct_absorption_at_10_per_μm_eV": 1.57, "direct_absorption_at_589_nm_per_μm": 8.8, "efficiency_of_an_ideal_solar_cell_0.5_μm_thick_by_direct_absorption_percent": 31.0}, "ground_state": {"method": "r²SCAN+U", "program": "dft", "energy_above_hull_meV_per_atom": 4, "magnetic_order": "antiferromagnetic"}, "notes_on_the_results": {"notes": ["Every transition is moved up by 0.65 eV, which makes the least direct gap 1.30 eV, as in HSE06. That is also its band gap, to within 0.02 eV.", "The transition across r²SCAN+U's least direct gap, at the zone-boundary point k = (0.5, 0, 0), is weak: its Kane energy 2|p|²/m is 0.03 eV, as a mean over polarisations. That is summed over the 2 transitions within about 0.03 eV of the lowest. No transition at that point up to 3.0 eV higher has a mean Kane energy of 1 eV.", "Some polarisation reaches 1 per μm at 1.30 eV, and at 1.41 eV all of them do, a spread of 0.11 eV.", "Up to 8 eV, the mean ε₂, smoothed, has peaks of 5.0 at 1.7 eV and 8.2 at 5.0 eV.", "Light of 589 nm lies above the direct gap, so the index there is the real part of a complex one, which we haven't tested and which can change fast with the wavelength. The mean index doesn't rise from 656 nm to 486, where it is 2.26 and 2.18, so it has no Abbe number.", "Sunlight (AM1.5G) offers 36.3 mA/cm² above the band gap of 1.28 eV, of which a film 500 nm thick on a mirror, with no reflection at its front, absorbs 34.1. With only the radiative loss of a perfect absorber with that gap, a film's efficiency would be 31.0%."]}, "run_times": {"this_property": ["HSE06 single point with band energies (52 atoms, 18 k-points, bands at 5 k-points, spin-polarised): 24 min on 32 vCPUs (Intel Xeon).", "r²SCAN+U single point with independent-particle optics, 2 runs (52 atoms, 80 k-points, spin-polarised): 12 min (1 k-point for the optics, 153 empty bands) and 67 min (221 empty bands) on 16 vCPUs (AMD EPYC).", "Together these used 34 vCPU-hours."]}}